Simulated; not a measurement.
{"material": "amorphous As₃₅Ge₂₃Se₄₂", "nominal_atomic_percent": {"As": 35.0, "Ge": 23.0, "Se": 42.0}, "how_its_cells_were_made": "A learned potential (a NEP) cooled 6 melts of about 99 atoms (starting temperature 1200 K) at 0.7 K/ps, under 0.3 GPa, and another, PET-MAD, annealed them. VASP, in r²SCAN+rVV10 without spin, then relaxed each glass's atoms and volume at 0 K. The melts were cooled under a load, which was chosen to bring six trial glasses near their measured densities. So fast a quench leaves more disorder than a real glass has, and the composition may really crystallise or unmix.", "cell": "Number 3 of 6. One cell's values scatter about the glass's.", "atoms_in_the_cell": {"As": 36, "Ge": 23, "Se": 43}, "structure": {"method": "A learned potential's quench, last relaxed in r²SCAN+rVV10 by our DFT code.", "cubic_cell_side_angstrom": 14.259, "positions_angstrom": {"As": [[8.21, 13.68, 8.27], [6.69, 9.86, 9.04], [8.57, 12.26, 12.18], [8.22, 2.39, 4.88], [12.47, 13.28, 8.4], [6.53, 0.49, 4.72], [5.48, 0.88, 6.93], [10.75, 10.98, 5.47], [3.07, 11.36, 5.53], [4.18, 7.61, 11.74], [8.69, 14.25, 10.65], [8.29, 10.97, 5.65], [8.58, 8.24, 9.26], [5.78, 12.93, 7.92], [11.01, 3.15, 0.85], [12.51, 5.1, 0.41], [2.47, 11.06, 11.13], [3.16, 12.01, 7.94], [10.71, 13.88, 13.98], [10.69, 0.69, 8.06], [4.11, 1.07, 13.86], [8.61, 13.36, 5.0], [12.64, 12.49, 3.03], [5.6, 5.21, 5.37], [8.62, 12.49, 2.65], [3.39, 9.64, 8.64], [3.14, 8.98, 6.25], [3.61, 6.49, 13.87], [10.43, 1.89, 13.03], [6.48, 1.05, 10.99], [6.56, 11.14, 0.52], [10.64, 11.0, 2.97], [3.71, 4.06, 4.38], [10.39, 9.97, 9.03], [8.24, 8.51, 2.42], [1.24, 10.82, 8.91]], "Ge": [[4.53, 4.24, 13.46], [13.01, 6.05, 6.28], [11.01, 8.55, 5.84], [1.45, 11.79, 0.99], [0.93, 13.97, 6.19], [6.62, 11.15, 11.14], [10.35, 3.18, 7.98], [0.75, 6.27, 10.96], [1.22, 6.14, 13.37], [6.36, 6.42, 11.32], [0.24, 3.06, 5.44], [2.64, 2.92, 6.23], [13.7, 9.32, 12.56], [4.15, 5.71, 8.01], [5.4, 13.2, 10.36], [12.77, 14.04, 1.08], [10.58, 11.21, 11.11], [10.47, 6.16, 3.81], [2.01, 5.77, 4.57], [8.47, 11.25, 8.11], [5.09, 7.31, 4.05], [12.01, 4.23, 11.01], [12.09, 3.51, 6.14]], "Se": [[3.45, 3.31, 8.37], [12.51, 7.48, 4.19], [9.12, 7.07, 5.53], [7.17, 4.26, 3.77], [6.13, 7.46, 1.95], [4.5, 2.92, 1.16], [10.97, 3.89, 4.02], [9.69, 6.69, 1.67], [0.6, 11.44, 12.71], [12.36, 12.83, 10.78], [3.27, 0.59, 5.7], [2.82, 7.56, 3.27], [5.49, 9.03, 5.68], [12.43, 2.01, 11.71], [8.34, 7.74, 11.6], [6.41, 5.69, 9.06], [0.39, 4.08, 14.14], [11.41, 9.87, 12.95], [14.17, 8.43, 10.41], [0.3, 4.55, 3.52], [8.47, 9.72, 0.37], [3.1, 13.4, 11.08], [5.33, 10.22, 12.93], [9.59, 0.28, 1.78], [8.06, 3.14, 7.18], [0.2, 0.39, 8.35], [0.67, 11.76, 5.4], [3.47, 2.59, 12.08], [11.31, 0.96, 5.83], [11.68, 5.95, 12.59], [1.12, 6.42, 6.7], [0.15, 8.01, 0.16], [12.88, 2.04, 1.81], [3.07, 5.83, 10.37], [3.52, 11.14, 1.5], [6.46, 0.57, 13.34], [6.78, 4.67, 12.87], [0.87, 14.06, 0.62], [13.95, 4.59, 9.64], [9.93, 4.51, 9.9], [0.2, 0.95, 4.34], [13.81, 10.68, 1.96], [12.19, 7.82, 7.74]]}}, "density": {"method": "The volume that VASP's r²SCAN+rVV10 gave after the learned potential's quench.", "known_error": "It was about 4% under the measured density in 32 chalcogenide glasses and films.", "g_per_cm3": 4.45}, "thermal_conductivity": {"method": "Calculated by the harmonic theory of Allen and Feldman, in r²SCAN+rVV10 without spin, by our plane-wave PAW DFT code. That relaxed the cell's atoms again at its volume, to 0.003 eV/Å, and found its force constants by perturbation theory, at 300 eV and Γ. They were interpolated to 4×4×4 wavevectors. The long-ranged forces of the Born charges are left out in this cell, where the filled and empty levels at that k-point, which may be a defect's, lie within 0.5 eV, and the levels there are smeared by 0.05 eV. A mode's diffusivity sums its couplings to the others by the heat flux, and we gave that sum's delta function a Gaussian's standard deviation of 0.41 meV, which is four spacings of the lower half of the modes. The modes have Bose–Einstein statistics, and the structure is frozen at every temperature. Anharmonicity, the long free paths of sound waves, any electrons' heat and a film's interfaces are left out.", "known_error": "It usually reads low, and it failed its check on changes. For about 35 chalcogenide glasses and films at room temperature, it gave a median of about 0.75 of the measured value, and 0.6 to 1.15 for eight in ten. Most bulk selenides read about 0.7, as did Ge₂Sb₂Te₅, the best-measured film, while one laboratory's films and two Te-rich glasses mostly read high. It followed the changes among bulk Ge–Ga–Se glasses, but among like tellurides it did worse than assuming none. Other temperatures are unchecked, and many such glasses soften or crystallise below 600 K.", "cautions": ["Some of these results are doubtful; see the notes after them."], "at_300_k_w_per_m_k": 0.166, "along_x_y_and_z_at_300_k_w_per_m_k": [0.189, 0.177, 0.132], "by_temperature_w_per_m_k": {"100 K": 0.149, "150 K": 0.159, "200 K": 0.163, "250 K": 0.165, "300 K": 0.166, "400 K": 0.167, "500 K": 0.168, "600 K": 0.168}, "notes_on_the_results": {"cautions": ["In this cell, some interpolated modes away from Γ are imaginary, and are left out."]}}, "run_times": ["r²SCAN+rVV10 relaxation, perturbation theory and Allen–Feldman sums in our DFT code (102 atoms): 983 s on 16 vCPUs (AMD EPYC)."]}